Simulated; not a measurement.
{"film": "amorphous In–Mg oxide (In:Mg = 5:1)", "defect": "an oxygen vacancy", "series": "Oxygen vacancies in amorphous In–Mg oxide (In:Mg = 5:1), from site to site", "method": "Plane-wave PAW DFT in our DFT code, at the one k-point (¼, ¼, ¼) and at the film's own fixed lattice. r²SCAN found the structures, with the middle of a smooth cutoff at 330 eV in the searches and then at 540 eV. HSE06, DD-PBE0 and HISS are single points at those structures, at 510 eV. DD-PBE0 has 1/ε∞ = 0.254 of exact exchange, by the film's calculated ε∞, and HISS is a double range-separated hybrid. An even number of electrons was relaxed without spin, and then tested for a lower magnetic state in r²SCAN, but in the hybrids only at saddles with a narrow gap. \"HSE06, relaxed\" is no single point, but has each structure converged again in HSE06. At each charge DFT relaxed starting structures about the site, and for a full shell that stayed there a learned potential proposed more. The lowest form at the site was taken, which needn't be the lowest in the cell. Where hops were searched, it then settled, step by step, into any lower minimum that it reaches with its electrons kept, either over less than 0.2 eV or, if that minimum is no hop away, by a way no higher than its lowest hop. Values are for the settled form unless they say otherwise. A vacancy lies at that O site of the perfect film which is left over when all O are matched to those by the least movement, so it can move while trapped electrons stay on some of the same metals. An ionised one often settles at another site, and its main level then includes that move. Annealing, which wasn't done, would let an ionised one find lower sites and the glass close up further about it, and so raise its levels. Where no other start held two electrons, some moved metals or an O by 1 to 3 Å to make room for them, and how fast such a form arises is unknown. A formation energy has the Fermi level at the conduction edge, counts O from ½O₂ and H from ½H₂ at rest, and has Kumagai and Oba's correction for a charge's images. A level (q/q′) is the Fermi level at which those charges tie. Levels are counted from the same method's conduction edge in the perfect cell, with its atoms at rest, so a negative one is in the gap and a positive one in the band. That edge is at Γ, from a 2×2×2 mesh. Electrons that spread over more than a quarter of the atoms are the band's, and give no value. Atoms' shares and charges, lengths and harmonic wavenumbers are r²SCAN's. A free energy adds the ideal gas and three modes for each atom that comes or goes, and no other change in the film's vibrations or edges. To see whether the glass itself had relaxed, each full shell's form was undone, with any missing O put back in the best of up to 25 holes. A form one hop away wasn't, and may include such a gain. It's the end of one of the lowest few hops, and others may end lower. A metal counts as bonded to O and to H within 2.65 and 2.45 Å for In and 2.65 and 2.45 Å for Mg. A bond to O is broken or made if it passes that by 0.15 Å on both sides. Coordinates are in Å from the O, the vacant site, the H or the middle of two H.", "film's_making": "The film is modelled by 6 cubic and periodic cells of 145 atoms, with no surface and no hydrogen of their own. They're fully oxidised (In at +3, Mg at +2), so no cation dopes them, and they have no carriers. A learned potential cooled each from a melt, at 30 K/ps from 1,900 to 700 K, at no pressure. Its cations began mixed at random, and cells so small can't show whether they would separate. 2 more of this film's cells were dropped for beginning to crystallise. r²SCAN relaxed the cells to zero pressure, though a cube keeps a shear stress, mostly of 1 to 2 GPa, and aged them: it put a vacancy (neutral, and +2) or a proton at each O, or a hydride beside each metal atom, relaxed, undid that and relaxed again, and kept forms that were over 0.04 eV lower with no O–O or metal–metal bond. A wider search can still find lower ones. A sputtered or ALD film isn't made so, and its structure may differ.", "known_errors": "A random sample of defects was repeated, across some tens of amorphous oxides of In or Sn with various other cations. At the same structures, 34 r²SCAN levels differed in VASP by 0.03 eV, and 70 formation energies by 0.05 (root mean squares; 2 and 4% of the gap). From each method's conduction edge, 136 levels lay on average 0.53 eV higher in r²SCAN than in the RPA with G₀W₀'s edge, and 0.38 higher in HSE06 (20 and 14% of G₀W₀'s gap). DD-PBE0's and HISS's differed from the RPA's by 2 and 4% of it (root mean squares), though their gaps are 19 and 23% wider. None of those was a one-electron level, or that of a hydroxyl's own search. The following tests are of the same methods in amorphous In–Ga–Zn oxides, and not in this film. At 34 sites r²SCAN's search was repeated with twice the effort and another seed. Of their 60 forms, 49 kept their energy within 0.05 eV. Seven came out lower, by up to 0.4 eV (about 30% of r²SCAN's gap), and four higher, by up to 0.75. Forms in five compositions were relaxed again in cells eight times as large, in r²SCAN at the lower cutoff and with no new search. Some bare vacancies then gave their electrons to the band, and fell by 0.4 to 1.5 eV (30% of r²SCAN's gap or more), so the small cell can hold forms that a film wouldn't. They were all three neutral ones whose filled level lay within 0.3 eV of the conduction edge, three of 13 from there to 0.7, and seven of nine at +1 within 0.6, but none of 13 deeper forms. With electrons kept at the defect, 39 levels moved by 0.05 eV (root mean square; 4% of that gap), and 81 formation energies by 0.06, but 20 others, in which more than five atoms move over 0.5 Å, by 0.18 (15%). Where the ionised vacancy barely stays at its site, how far it settles depends on the search. ", "lab_check": "Nothing that this method gives for defects in this film has been checked against measurements. Against six measured amorphous oxides with Sn or Mg, HSE06's gaps were on average 31% too narrow, and HISS's and DD-PBE0's 12 and 15% off (root mean squares). What follows is of the same method in oxides of In, Ga and Zn alone. We found no measured thermodynamic level or formation energy of this defect in an amorphous film, so those and their trends with composition are unchecked. In crystalline ZnO, each method makes the vacancy deep, with no stable +1 charge, as is observed. Its filled level's depth there was 32% (1.0 eV) less than its absorption peak's energy in HSE06, which misses our bar of 0.8 eV, and 9 to 11% less in DD-PBE0 and HISS. With no bar set, 53 neutral vacancies' filled levels in amorphous InGaZnO₄ were compared with the mean optical depths of states in two sorts of transistor, which were put down to vacancies only by comparison with DFT. On average HSE06's were 17 and 31% too shallow, DD-PBE0's 36 and 13% too deep, and HISS's within 15%. HSE06's gap of amorphous InGaZnO₄ is 21% under measured ones, and DD-PBE0's and HISS's are 8 to 9% over.", "cell": {"atoms": "In50 Mg10 O85", "side_Å": 12.37, "film's_density_g/cm³": 6.47}, "site": "cell 2, site 110 (In3Mg), an O that was chosen at random, apart from its cell's others, but its defect then led to a lower form of the cell, in which it needn't be a typical one", "that_O_in_the_perfect_film": {"its_metals_(and_how_many_O_each_has)": "In at 2.06 Å (5 O), In at 2.12 Å (5 O), Mg at 2.12 Å (5 O), In at 2.22 Å (6 O)", "Bader_charge_e": -1.33, "electron's_potential_energy_over_the_mean_at_O_eV": 0.08, "atoms_within_3.5_Å_xyz": "O 0.00 0.00 0.00; In 1.93 -0.12 -0.74; In -1.47 -1.18 -0.97; Mg -0.13 -0.75 1.98; In -1.45 1.65 0.26; O -0.89 1.22 2.23; O -2.60 -0.45 0.67; O 0.41 -2.46 1.14; O 0.01 2.68 -1.03; O -1.27 0.13 -2.61; O 2.93 -1.04 0.94; O 1.50 0.33 -2.88; O 2.95 1.67 -0.25; Mg 0.05 1.90 -2.85; O 2.20 -2.09 -1.63"}, "cell's_gap_eV": {"r²SCAN": 1.2, "HSE06": 2.13, "DD-PBE0": 2.85, "HISS": 3.02, "HSE06, relaxed": 2.19}, "calculated_static_permittivity_in_the_correction": 14.6, "charges": [{"charge": "+2", "starting_structures": "25, of which 2 went to another place or bonding", "film's_change": {"furthest_move": "O by 1.41 Å", "move_over_0.5_Å": "4 O", "bonds_broken": "2 In–O and 1 Mg–O", "bonds_made": "5 In–O and 1 Mg–O"}, "atoms_within_3.5_Å_xyz": "O 0.17 -1.40 0.25; In 1.68 -0.07 -0.70; O 0.18 1.78 -0.76; In -1.53 -1.26 -1.00; Mg -0.24 -0.77 2.11; In -1.75 1.71 0.28; O -0.89 1.15 2.17; O -2.59 -0.33 0.59; O -1.27 0.09 -2.57; O 2.88 -1.02 0.94; O 1.49 0.27 -2.89; O 2.92 1.61 -0.22; Mg -0.03 1.99 -2.80; O 2.21 -2.08 -1.67", "formation_energy_eV": {"r²SCAN": 1.69, "HSE06": 1.88, "DD-PBE0": 2.53, "HISS": 3.1, "HSE06, relaxed": 1.96}, "of_which_the_images'_correction_in_r²SCAN_eV": 0.33, "a_lower_form_one_hop_away": {"hop": "the vacancy moves", "barrier_in_r²SCAN_eV": 0.74, "formation_energy_eV": {"r²SCAN": 1.55, "HSE06": 1.51, "DD-PBE0": 2.16, "HISS": 2.45, "HSE06, relaxed": 1.54}}}, {"charge": "+1", "starting_structures": "5, of which 4 gave electrons to the conduction band", "trapped_electrons": {"of_the_highest_filled_level": "In with 4 O has 16% (and gains 0.31 e), In with 5 O has 15% (and gains 0.26 e)", "closest_of_those_metals": "In–In at 3.22 Å, against 3.08 in the perfect film"}, "has_settled_at_another_O_site": {"its_metals_(and_how_many_O_each_has)": "In at 2.12 Å (5 O), In at 2.14 Å (5 O), In at 2.43 Å (6 O), In at 2.47 Å (6 O)", "Bader_charge_e": -1.31, "electron's_potential_energy_over_the_mean_at_O_eV": 0.37}, "from_the_chosen_site_Å": 2.72, "film's_change": {"furthest_move": "O by 2.59 Å", "move_over_0.5_Å": "10 O and 2 In", "bonds_broken": "9 In–O and 5 Mg–O", "bonds_made": "14 In–O and 3 Mg–O"}, "trapped_electrons'_Kohn–Sham_level_eV": {"r²SCAN": -0.25, "HSE06": -0.62, "DD-PBE0": -1.28, "HISS": -1.08, "HSE06, relaxed": -0.65}, "formation_energy_eV": {"r²SCAN": 3.88, "HSE06": 4.0, "DD-PBE0": 4.36, "HISS": 5.06, "HSE06, relaxed": 4.04}, "of_which_the_images'_correction_in_r²SCAN_eV": 0.13}, {"charge": "0", "starting_structures": "35, of which 21 gave electrons to the conduction band", "trapped_electrons": {"of_the_highest_filled_level": "In with 4 O has 20% (and gains 0.62 e), In with 4 O has 12% (and gains 0.37 e)", "closest_of_those_metals": "In–In at 2.99 Å, against 3.57 in the perfect film"}, "film's_change": {"furthest_move": "O by 1.22 Å", "move_over_0.5_Å": "4 O and 3 In", "bonds_broken": "3 In–O and 1 Mg–O", "bonds_made": "5 In–O and 2 Mg–O"}, "atoms_within_3.5_Å_xyz": "In 1.71 -0.15 -0.75; In -1.08 -1.16 -1.11; O -1.98 -0.51 0.64; Mg -0.31 -0.83 2.10; In -1.72 1.64 0.32; O -0.74 1.20 2.18; O 0.41 -2.39 1.07; O -0.06 2.49 -0.92; O -1.20 0.25 -2.65; O 2.94 -1.05 0.93; O 2.89 1.60 -0.32; O 1.47 0.36 -2.97", "trapped_electrons'_Kohn–Sham_level_eV": {"r²SCAN": -0.08, "HSE06": -0.43, "DD-PBE0": -1.06, "HISS": -0.75, "HSE06, relaxed": -0.64}, "formation_energy_eV": {"r²SCAN": 3.11, "HSE06": 2.89, "DD-PBE0": 2.93, "HISS": 3.45, "HSE06, relaxed": 2.88}}], "level_(+2/0)_from_the_conduction_edge_eV": {"r²SCAN": 0.71, "HSE06": 0.5, "DD-PBE0": 0.2, "HISS": 0.18, "HSE06, relaxed": 0.46}, "that_level_with_the_lower_forms_one_hop_away_eV": {"r²SCAN": 0.78, "HSE06": 0.69, "DD-PBE0": 0.39, "HISS": 0.5, "HSE06, relaxed": 0.67}, "stable_charge_at_the_conduction_edge,_before_any_hop": {"r²SCAN": "+2", "HSE06": "+2", "DD-PBE0": "+2", "HISS": "+2", "HSE06, relaxed": "+2"}, "those_methods_agree_on_it": true, "notes": ["Adding this defect and undoing it lowered the cell by 1.51 eV in r²SCAN, so the search began again from the lower cell, in which the chosen O may have moved, and all values are counted from that.", "At charge +1, in r²SCAN, the highest filled level lies over the conduction edge or within 0.6 eV of it, so in a larger cell the band may take its electrons.", "At charge +1, the form given is a separate and much higher structure, and not the lowest charge's form with one electron fewer, so no level is taken from it.", "At charge 0, in r²SCAN, the highest filled level lies over the conduction edge or within 0.3 eV of it, so in a larger cell the band may take its electrons.", "At charge 0, r²SCAN's search found a way under 0.2 eV high on which it gives electrons to the conduction band.", "At charge 0, the film doesn't go back once the defect is undone, but in r²SCAN stays 0.19 eV over where it began."], "note_on_the_runs": "A run of rough relaxations has up to four, with the time of all and the steps of the longest.", "run_times": ["rough r²SCAN relaxations of a search, in our DFT code, 112 runs (144 to 145 atoms): 37 to 2,321 s each on 4 vCPUs (AMD EPYC, Intel Xeon).", "relaxations with a learned potential, and not DFT, 4 runs (144 atoms): 5 to 11 s each on one shared H100.", "r²SCAN relaxation and single point, in our DFT code, 8 runs (144 to 145 atoms): 122 to 605 s each on 8 vCPUs (AMD EPYC, Intel Xeon).", "single points in HSE06, DD-PBE0, HISS, with the search for lower states, in our DFT code, 4 runs (144 to 145 atoms): 37 to 125 s each on one H100.", "HSE06 relaxation and single point, in our DFT code, 4 runs (144 to 145 atoms): 20 to 58 s each on one H100.", "the molecule O₂ in each method, in our DFT code (2 atoms): 59 s on one H200.", "r²SCAN force constants by finite differences, in our DFT code (145 atoms): 532 s on 8 vCPUs (Intel Xeon).", "single points in r²SCAN, HSE06, DD-PBE0, HISS, with the search for lower states, in our DFT code (145 atoms): 100 s on one H100.", "single points in HSE06, with the search for lower states, in our DFT code (145 atoms): 36 s on one H100."]}